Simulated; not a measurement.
{"formula": "Nb5Si3", "space_group": "I4/mcm", "property": "phonon spectrum", "method": {"name": "harmonic phonons by finite displacements in r²SCAN", "program": "The DFT code for the forces and phonopy 4.13 for the interpolation, with our own scripts for the force constants and sums", "known_error": "In our tests on crystals that r²SCAN makes metals without moments, the entropy at 298 K was typically 2% from the measured one and at worst 13% too low (13 crystals), the highest optical frequency at Γ, without any longitudinal shift, typically 4% and at worst 14% (14), and the zone's boundary wasn't tested."}, "notes": ["The force constants are from frozen waves at 8 distinct wavevectors, on a superlattice that is at least 20 Å across.", "The electrons are smeared by 0.15 eV, which weakens any anomaly that comes from the Fermi surface.", "The sums over the modes are given whether or not the crystal survives to each temperature, and leave out anharmonicity, thermal expansion and the electrons' part.", "The k-points can move a metal's low modes far: in our tests a denser mesh raised one by half in one metal, and made a large imaginary one real in another.", "An instability that the Fermi surface causes between the calculated wavevectors could be missed, as could a weak one to a uniform strain.", "The Debye temperature is that of a Debye spectrum with the same mean frequency, and can lie far from the usual one, which rests on the sound waves.", "The dispersion's lines are in the reciprocal axes of the conventional cell, and run from Γ up to the wave that doubles the primitive cell. A point with * is interpolated, which is least sure for the lowest branches, and can make a real mode imaginary.", "Wavevectors q are in the reciprocal axes of the conventional cell. After ≡ comes the shortest equivalent one.", "The remaining notes are on the crystal's structure and ground state.", "A real form can lie above another if it is made at high pressure or temperature. DFT can also misrank two forms, as r²SCAN puts rutile above anatase, and hcp Co above bcc."], "caution": "The crystal's structure or ground state is in some doubt; see the notes after the results.", "structure": {"cell": {"a": 10.05, "c": 5.063}, "sites": [["Nb", "4b", 0, 0.5, 0.25], ["Nb", "16k", 0.0761, 0.219, 0], ["Si", "4a", 0, 0, 0.25], ["Si", "8h", 0.1645, 0.6645, 0]], "relaxed_in": "r²SCAN", "starting_structure": "a measured one from the Crystallography Open Database"}, "values": {"has_imaginary_modes": false, "highest_frequency_cm-1": 415, "optical_frequencies_at_gamma_cm-1": [117, 117, 134, 150, 153, 153, 156, 156, 168, 173, 174, 178, 178, 186, 186, 186, 192, 192, 194, 194, 195, 206, 206, 213, 217, 217, 238, 241, 251, 251, 295, 301, 333, 349, 349, 355, 380, 380, 386, 386, 386, 394, 399, 399, 413], "frequencies_at_zone_boundary_cm-1": {"q = (1/2, 1/2, 0)": [72, 84, 94, 101, 137, 143, 145, 150, 153, 155, 155, 160, 162, 163, 164, 174, 183, 188, 190, 191, 193, 197, 197, 199, 201, 209, 209, 211, 221, 234, 247, 247, 252, 302, 303, 345, 348, 348, 354, 378, 379, 381, 388, 389, 393, 399, 403, 415], "q = (0, 0, 1) ≡ (1, 0, 0)": [93, 104, 117, 119, 119, 122, 122, 147, 150, 150, 154, 154, 174, 179, 179, 184, 184, 185, 187, 189, 189, 195, 195, 195, 203, 203, 206, 216, 229, 243, 243, 245, 245, 302, 306, 343, 343, 344, 357, 376, 379, 379, 390, 390, 399, 399, 400, 410], "q = (1/2, 0, 1/2)": [117, 117, 130, 130, 142, 142, 153, 153, 157, 157, 167, 167, 172, 172, 178, 178, 181, 181, 183, 183, 193, 193, 198, 198, 201, 201, 210, 210, 219, 219, 244, 244, 252, 252, 346, 346, 355, 355, 370, 370, 386, 386, 387, 387, 390, 390, 396, 396]}, "dispersion_cm-1": {"(ζ, 0, 0)": {"ζ = 0": [0, 0, 0, 117, 117, 134, 150, 153, 153, 156, 156, 168, 173, 174, 178, 178, 186, 186, 186, 192, 192, 194, 194, 195, 206, 206, 213, 217, 217, 238, 241, 251, 251, 295, 301, 333, 349, 349, 355, 380, 380, 386, 386, 386, 394, 399, 399, 413], "ζ = 1/2*": [60, 71, 108, 116, 121, 133, 141, 143, 154, 155, 157, 160, 169, 169, 171, 176, 184, 188, 189, 193, 194, 196, 197, 200, 205, 207, 209, 218, 222, 241, 242, 249, 251, 302, 302, 341, 346, 353, 353, 379, 379, 380, 389, 390, 393, 398, 402, 414], "ζ = 1": [93, 104, 117, 119, 119, 122, 122, 147, 150, 150, 154, 154, 174, 179, 179, 184, 184, 185, 187, 189, 189, 195, 195, 195, 203, 203, 206, 216, 229, 243, 243, 245, 245, 302, 306, 343, 343, 344, 357, 376, 379, 379, 390, 390, 399, 399, 400, 410]}, "(ζ, ζ, 0)": {"ζ = 0": [0, 0, 0, 117, 117, 134, 150, 153, 153, 156, 156, 168, 173, 174, 178, 178, 186, 186, 186, 192, 192, 194, 194, 195, 206, 206, 213, 217, 217, 238, 241, 251, 251, 295, 301, 333, 349, 349, 355, 380, 380, 386, 386, 386, 394, 399, 399, 413], "ζ = 1/4*": [43, 51, 85, 107, 124, 130, 151, 153, 155, 155, 158, 161, 162, 168, 168, 186, 186, 187, 189, 191, 195, 195, 200, 200, 206, 206, 210, 214, 218, 237, 243, 250, 252, 299, 301, 338, 348, 350, 354, 380, 380, 382, 387, 389, 393, 399, 401, 415], "ζ = 1/2": [72, 84, 94, 101, 137, 143, 145, 150, 153, 155, 155, 160, 162, 163, 164, 174, 183, 188, 190, 191, 193, 197, 197, 199, 201, 209, 209, 211, 221, 234, 247, 247, 252, 302, 303, 345, 348, 348, 354, 378, 379, 381, 388, 389, 393, 399, 403, 415]}, "(0, 0, ζ)": {"ζ = 0": [0, 0, 0, 117, 117, 134, 150, 153, 153, 156, 156, 168, 173, 174, 178, 178, 186, 186, 186, 192, 192, 194, 194, 195, 206, 206, 213, 217, 217, 238, 241, 251, 251, 295, 301, 333, 349, 349, 355, 380, 380, 386, 386, 386, 394, 399, 399, 413], "ζ = 1/2*": [106, 106, 129, 142, 142, 146, 146, 154, 154, 158, 158, 163, 171, 171, 173, 177, 185, 185, 189, 191, 193, 193, 195, 201, 202, 203, 207, 207, 218, 228, 245, 245, 245, 252, 342, 350, 350, 358, 369, 374, 385, 386, 386, 388, 388, 395, 395, 396], "ζ = 1": [93, 104, 117, 119, 119, 122, 122, 147, 150, 150, 154, 154, 174, 179, 179, 184, 184, 185, 187, 189, 189, 195, 195, 195, 203, 203, 206, 216, 229, 243, 243, 245, 245, 302, 306, 343, 343, 344, 357, 376, 379, 379, 390, 390, 399, 399, 400, 410]}}, "density_of_states": {"bin_width_cm-1": 25, "percent_of_modes": [0, 0, 1, 2, 4, 8, 15, 19, 11, 7, 1, 1, 1, 5, 5, 16, 2]}, "mean_frequency_cm-1": 237, "mean_frequency_by_element_cm-1": {"Nb": 187, "Si": 320}, "debye_temperature_of_the_mean_frequency_K": 455, "widest_gap_cm-1": 0, "zero_point_energy_meV_per_atom": 44.1, "vibrational_free_energy_meV_per_atom": {"50 K": 44, "100 K": 42, "200 K": 30, "298 K": 9, "600 K": -98, "1000 K": -299}, "vibrational_entropy_J_per_K_mol_atoms": {"50 K": 1.1, "100 K": 6.0, "200 K": 16.9, "298 K": 25.2, "600 K": 41.5, "1000 K": 54.0}, "isochoric_heat_capacity_J_per_K_mol_atoms": {"50 K": 3.3, "100 K": 11.4, "200 K": 19.4, "298 K": 22.1, "600 K": 24.2, "1000 K": 24.7}, "isochoric_specific_heat_at_298_K_J_per_g_K": 0.322, "mean_on_site_force_constant_N_per_m": {"Nb": 211, "Si": 182}, "rms_displacement_along_one_axis_at_298_K_Å": {"Nb": 0.057, "Si": 0.067}, "rms_displacement_along_one_axis_at_0_K_Å": {"Nb": 0.033, "Si": 0.046}, "rms_displacement_by_axis_at_298_K_Å": {"Nb": {"c": 0.06, "perpendicular to c": 0.056}, "Si": {"c": 0.077, "perpendicular to c": 0.061}}}, "measured": ["Measured: heat capacity 43.349 cal/(mol K), or 22.672 J/(K·mol of atoms) (298 K).", "Measured: heat capacity 181.4 J/(mol K), or 22.675 J/(K·mol of atoms) (298.15 K).", "Measured: heat capacity 22.675 J/(K·mol of atoms) (298.15 K)."], "ground_state": {"method": "r²SCAN", "program": "dft", "energy_above_hull_meV_per_atom": 44, "magnetic_order": "none"}, "notes_on_the_results": {"notes": ["The zone's boundary is listed only where a wave doubles the cell. The softest mode there has 87% of its kinetic energy on Nb and 13% on Si, and moves the atoms mostly along c.", "The spectrum has no gap wider than 6 cm⁻¹.", "The remaining notes are on the crystal's structure and ground state.", "The crystal lies 44 meV per atom above another structure of this formula, a measured one (COD 1528784) in space group I4/mcm too but with its atoms arranged differently."]}, "run_times": {"this_property": ["r²SCAN single point (16 atoms, 384 k-points): 39 s on 4 vCPUs (AMD EPYC).", "r²SCAN single point, 64 runs: from 33 s (16 atoms, 384 k-points) to 9.6 min (96 atoms, 64 k-points) on 16 vCPUs (AMD EPYC), summing to 3.8 h.", "phonopy, phonon spectrum and thermal properties from given force constants (16 atoms): 4 s on 4 vCPUs (Intel Xeon).", "phonopy, phonon density of states from given force constants (16 atoms): 2 s on 4 vCPUs (Intel Xeon).", "phonopy, phonon dispersion from given force constants (16 atoms): 2 s on 4 vCPUs (Intel Xeon).", "Together these used 61 vCPU-hours."]}}